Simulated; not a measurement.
{"formula": "CaNi2Zn5", "space_group": "Immm", "property": "optical response and colour of a metal", "method": {"name": "r²SCAN", "program": "dft", "known_error": "In our tests on 21 metals, its reflectance near 633 nm missed the measured one by 4 percentage points in the median, but by 19 to 28 in copper, TiN and AuAl₂, and in an earlier test by 38 in VN."}, "notes": ["The spectrum is that of independent particles, without local fields or spin–orbit coupling. The free electrons' damping isn't calculated, but taken as 0.1 eV. The transitions between bands are smeared by 0.1 eV, and their lifetimes, which would smooth peaks and dips, are left out.", "A reflectance is a flat surface's at normal incidence, and the colour is that of its mirror reflection in daylight. They and ε are means over polarisations. The film is free-standing and has that mean ε, and the sunlight is AM1.5G. The sphere is far smaller than the wavelength, and a value for a range is a mean over photon energy. The dip is the lowest clear local minimum from 390 to 750 nm, and its place is only rough.", "The lowest plasmon is taken as the first energy at which ε₁ rises through zero with an ε₂ under 2, or under 5 if that zero is sharp. The strongest peak of energy loss can lie far higher. Over 8 eV ε₁ often grazes zero, so the plasmon can be many eV wide, and another zero could have counted. Its energy hasn't been tested against measurement."], "structure": {"cell": {"a": 3.868, "b": 7.104, "c": 9.322}, "sites": [["Ca", "2a", 0, 0, 0], ["Ni", "4j", 0.5, 0, 0.25], ["Zn", "2d", 0.5, 0, 0.5], ["Zn", "8l", 0, 0.1842, 0.3393]], "relaxed_in": "r²SCAN", "starting_structure": "a calculated one from the Alexandria database"}, "values": {"unscreened_plasma_energy_of_free_electrons_eV": 5.58, "least_unscreened_plasma_energy_over_polarisations_eV": 5.35, "polarisation_of_plasmon_and_onset": "none, as they are those of the mean ε", "lowest_plasmon_eV": 11.47, "interband_onset_eV": null, "reflectance_percent": {"450 nm": 61, "550 nm": 60, "633 nm": 69, "650 nm": 71}, "permittivity_at_633_nm": {"ε1": -11, "ε2": 12}, "dip_in_reflectance": {"wavelength_nm": 500, "reflectance_percent": 57}, "interband_ε2": {"0.5 eV": 104, "0.75 eV": 56, "1 eV": 35, "1.25 eV": 28, "1.5 eV": 20, "2 eV": 11, "3 eV": 11, "5 eV": 3.5}, "plasmonic_quality_−ε1/ε2_at_633_nm": 0.95, "colour_CIELAB": {"L*": 83, "a*": 6, "b*": 1, "C*": 6}, "sunlight_absorbed_by_an_opaque_piece_percent": 27, "daylight_through_a_10_nm_film_percent": 31, "width_of_hyperbolic_range_eV": 0.0, "absorption_of_a_small_sphere_in_water_um2_per_um3": {"400 to 700 nm": 19, "700 to 1350 nm": 3.3}, "mean_interband_ε2_from_800_to_2500_nm": 44}, "ground_state": {"method": "r²SCAN", "program": "dft", "energy_above_hull_meV_per_atom": 104, "magnetic_order": "none"}, "notes_on_the_results": {"notes": ["The free electrons' plasma energy is 5.58 eV (5.9 along a, 5.4 along b and 5.4 along c). With the transitions between bands, the lowest plasmon lies at 11.47 eV, where the mean ε₁ rises through zero and ε₂, with the free electrons' part, is 0.94.", "The mean ε₂ of the transitions between bands is already over 1 at 0.3 eV, the lowest energy that is looked at, so no onset is given. A clear window, in which it stays under 1 just above the plasmon, is looked for only where the plasmon lies under 5 eV.", "At 633 nm, depending on the polarisation, it reflects 67% along a, 74% along b and 66% along c, a contrast of 7 points by the unrounded values.", "Between 0.5 and 5 eV, a small sphere of it in water absorbs with its most prominent peak at 4.84 eV, where its cross-section for each volume is 146 μm² per μm³ and ε is −2.9 + 2.8i for the polarisation that absorbs most. The sphere's plasmon needs ε₁ near −3.5 and a small ε₂."]}, "run_times": {"this_property": ["r²SCAN single point with independent-particle optics (8 atoms, 540 k-points, 270-point k-mesh for the optics, 109 bands, k·p interpolation between the k-points): 2.0 min on 4 vCPUs (Intel Xeon)."]}}